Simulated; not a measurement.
{"formula": "TiSnO3", "space_group": "R-3", "property": "point defect", "of": {"defect": "N on O's site"}, "method": {"name": "HSE06 supercell at one k-point, with the atoms held where r²SCAN+rVV10 left them after a search in PBEsol, and corrected for its size", "program": "VASP 6.6.1, with our DFT code for the band gap and the permittivities, and pydefect 0.10.1 for the correction"}, "notes": ["Charges from +1 to −1 were calculated, in a supercell of 60 atoms whose images lie 10.1 Å apart. There, at one mean-value k-point, away from Γ, VASP relaxed eight defect structures with PBEsol, and then, with r²SCAN+rVV10, the best at each charge that the defect held. A relaxation stops, often at its first step in the second functional, once it is predicted to gain under 4 meV more in the first or 8 meV in the second, and that gain is counted. One that runs out of steps may have up to 50 meV left. The size correction (after Kumagai and Oba) uses a static permittivity of 10 to 30 by axis.", "Only the nearest neighbours are listed, so longer bonds may be left out.", "A shallow level's depth isn't the hybrid's own, since the model takes its mass and permittivity from the study in r²SCAN.", "The remaining notes are on the crystal's structure and ground state.", "The gap in r²SCAN+rVV10 is typically 20 to 30% too narrow, by our tests."], "caution": "Some of these results are doubtful; see the notes after them.", "structure": {"cell": {"a": 5.061, "c": 20.541}, "sites": [["Ti", "6c", 0, 0, 0.1701], ["Sn", "6c", 0, 0, 0.393], ["O", "18f", 0.0012, 0.3554, 0.5519]], "relaxed_in": "r²SCAN+rVV10", "starting_structure": "a calculated one from the Materials Project"}, "values": {"host_band_gap_eV": 1.89, "stable_charges": [0, -1], "transition_levels": [{"charges": "0/-1", "above_valence_band_eV": 0.01, "below_conduction_band_eV": 1.88, "kind": "shallow acceptor"}]}, "ground_state": {"method": "r²SCAN+rVV10", "program": "our DFT code", "energy_above_hull_meV_per_atom": 27, "magnetic_order": "none"}, "notes_on_the_results": {"notes": ["VASP then ran HSE06 on two of the defect's structures and on the perfect cell, with the atoms held. Those are the states that were stable in r²SCAN or might become so, and the hybrid hasn't tested any other charge. The valence-band top is the perfect cell's highest level, moved by r²SCAN's step from its k-point to the true top, and the gap of 1.9 eV is HSE06's by our DFT code. These values leave out spin–orbit coupling, which hardly changes the ground state's gap.", "As the Fermi level rises through the gap, the defect's charge goes from 0 to −1. (0/−1) is shallow: no deeper state of its hole was found, and a hydrogen-like model with a calculated band mass of 0.44 free-electron masses binds it by roughly 0.014 eV. No positive state was found to be stable in the gap.", "Counting from the valence-band top, the study from r²SCAN+rVV10's energies, in the same gap, has (0/−1) shallow, about 0.014 eV from the valence-band top by a hydrogen-like model.", "At a charge of −1, it has 2 Ti at 1.89 Å and 1 Sn at 2.11 Å, where O had 2 Ti at 1.92 to 1.99 Å and 1 Sn at 2.12 Å.", "In HSE06 some of the charge is in a band at a charge of 0, so that state is left out.", "These further numbers aren't settled. A state at a charge of 0 isn't counted, since some of the charge is in a band. If it is counted, then by HSE06's own states, at 0 and −1, (0/−1) lies 0.14 eV inside the valence band. The energy of so spread a hole depends on the cell. At its one k-point, the perfect crystal's highest filled level lies 0.44 eV below the valence-band top, and the hole gains up to 0.14 eV by exchange with itself."], "on_the_method": {"known_error": "Only two deep acceptors' levels were checked, which were 0.06 and 0.13 eV deeper than measured."}}, "run_times": {"this_property": ["Our DFT code, r²SCAN single point, 2 runs (10 atoms): 6 s (81 k-points) and 10 s (256 k-points) on 4 vCPUs (AMD EPYC).", "Our DFT code, r²SCAN single point with band energies, 3 runs (10 atoms, 81 k-points): from 8 s (bands at 33 k-points) to 10 s (bands at 69 k-points) on 4 vCPUs (AMD EPYC), summing to 26 s.", "Our DFT code, HSE06 single point with band energies (10 atoms, 108 k-points, bands at 2 k-points): 52 s on 16 vCPUs (Intel Xeon).", "Our DFT code, r²SCAN single point with band energies (10 atoms, 196 k-points, bands at 4 k-points): 5 s on 4 vCPUs (AMD EPYC 9R45).", "Our DFT code, r²SCAN DFPT Γ-point phonons, permittivity and Born charges with their ground state (10 atoms, 108 k-points, further k-points of its own for the field's response): 67 s on 4 vCPUs (Intel Xeon 6975P-C).", "pydefect, finite-size charge corrections, 8 runs: 2 to 4 s each on 4 vCPUs, summing to 18 s.", "Its runs, timed or not, include those on the perfect crystal, and the semilocal search for the defect's structures."]}}